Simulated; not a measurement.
{"formula": "LaZn3As3", "space_group": "Ama2", "property": "relaxed structure and formation energy", "method": {"name": "r²SCAN", "program": "dft", "known_error": "On compounds other than oxides and halides in our tests, it missed measured formation enthalpies by 0.06 eV per atom and volumes by 1.6% on average. Its competing phases and elements may have used any of our builds. Put on one zero, their energies agreed within 0.13 meV per atom in nine of ten, but about one magnetic run in fifty ended in another state."}, "notes": ["A learned potential took the relaxation's first steps, and DFT finished it. No distortion of lower symmetry was looked for, except any that an order of spins or orbitals brings, so the crystal may be unstable against one.", "The hull is built from a list of measured and predicted phases of these elements, in the same method. Most of those were relaxed by a learned potential and then loosely by DFT, which in a few left the potential's cell as it was.", "A label such as Zn1 counts that element's sites, in the structure's order.", "The formation energy is relative to double hcp La, hcp Zn and black As (not its usual form)."], "caution": "Some of these results are doubtful; see the notes after them.", "structure": {"cell": {"a": 20.613, "b": 7.264, "c": 4.179}, "sites": [["La", "4a", 0, 0, 0], ["Zn", "4b", 0.25, 0.1959, 0.4118], ["Zn", "8c", 0.1315, 0.3316, 0.0067], ["As", "4b", 0.25, 0.365, 0.9059], ["As", "8c", 0.0897, 0.1659, 0.5033]], "relaxed_in": "r²SCAN", "before_relaxation": {"source": "a guess, made by putting other elements into another crystal's structure, and relaxing or resizing it with learned potentials", "space_group": "Ama2", "cell": {"a": 20.578, "b": 7.279, "c": 4.188}, "sites": [["La", "4a", 0, 0, 0], ["Zn", "4b", 0.25, 0.1877, 0.4315], ["Zn", "8c", 0.13, 0.3346, 0.0061], ["As", "4b", 0.25, 0.3554, 0.9288], ["As", "8c", 0.0887, 0.1676, 0.5034]]}}, "values": {"formation_energy_eV_per_atom": -0.714, "energy_above_hull_meV_per_atom": 9, "cohesive_energy_eV_per_atom": 3.14, "band_gap_eV": 0.49, "gap_is_direct": false, "least_direct_gap_eV": 1.02, "density_g_per_cm3": 5.94, "volume_Å3_per_atom": 22.35, "magnetic_order": "none", "dimensions_of_bonding": 3, "is_polar": true, "nearest_neighbours_Å": {"Zn–As": 2.4, "La–As": 3.03}, "neighbours": {"La": "6 As (2 at 3.03 and 4 at 3.05 Å) [LaAs₆ octahedron, angles 87 to 93°]", "Zn1": "3 As (2 at 2.40 and 1 at 2.45 Å) and 2 Zn at 3.13 Å [ZnAs₃ trigonal plane]", "Zn2": "4 As at 2.49 to 2.58 Å and 1 Zn at 3.13 Å [ZnAs₄ tetrahedron, angles 104 to 121°]", "As1": "5 Zn (2 at 2.40, 1 at 2.45 and 2 at 2.49 Å)", "As2": "3 Zn (1 at 2.55, 1 at 2.57 and 1 at 2.58 Å) and 3 La (1 at 3.03 and 2 at 3.05 Å)"}, "shortest_distances_of_other_pairs_Å": {"La–Zn": 3.62}, "lowest_mixture_of_other_formulas": [{"formula": "Zn3As2", "space_group": "I4_1/acd", "share_of_atoms": 0.714, "formation_energy_eV_per_atom": -0.221, "structure_is_from": "the Materials Project"}, {"formula": "LaAs", "space_group": "Fm-3m", "share_of_atoms": 0.286, "formation_energy_eV_per_atom": -1.838, "structure_is_from": "the Materials Project"}], "energy_above_that_mixture_meV_per_atom": -31}, "measured": ["Measured on LaZn3As3 (Pnma): volume 21.41 Å³/atom (296 K, diffraction)."], "notes_on_the_results": {"notes": ["With a gap as narrow as this crystal's, r²SCAN can put the wrong valley lowest, as it does in Ge.", "Through its 6 As, La shares edges with 6 La and 6 Zn, and corners with 6 Zn. Through its 3 As, Zn1 shares corners with 12 Zn (Zn–As–Zn 79 to 121°). Through its 4 As, Zn2 shares edges with 3 La, and corners with 3 La and 10 Zn (Zn–As–Zn 79 to 158°).", "The crystal lies 9 meV per atom above another structure of this formula, one built by analogy with a form of PuZn₃As₃, in space group R-3. That structure has a formation energy of −0.723 eV per atom and 22.7 Å³ per atom, and is listed with 14 atoms in its primitive cell. On its own mesh of k-points, that structure's gap is 1.0 eV in r²SCAN.", "Another structure of this formula, a measured one (COD 4326722) in space group Pnma, lies 5 meV per atom below the crystal, which counts as a tie, and its volume is about 4% smaller.", "No moments survive from a start with parallel spins.", "The band gap is indirect, from Γ to the zone-boundary point k = (0, 0.5, 0.5). The least direct gap lies at Γ. Here k is in the reciprocal axes of the conventional cell.", "In r²SCAN, a gap as narrow as this crystal's is often half the real one, or less."]}, "run_times": {"relaxation_and_ground_state": ["The learned potential PET-MAD, first guess at the structure, which DFT may not use (14 atoms): 9 s on 4 vCPUs (Intel Xeon).", "r²SCAN single point, 3 runs (14 atoms): from 12 s (36 k-points, spin-polarised) to 31 s (120 k-points) on 4 vCPUs, summing to 67 s.", "r²SCAN relaxation (14 atoms, 60 k-points, 6 steps): 18 s on 16 vCPUs (AMD EPYC).", "r²SCAN single point with band energies (14 atoms, 96 k-points, bands at 132 k-points): 47 s on 16 vCPUs (Intel Xeon).", "r²SCAN single point with band energies (14 atoms, 96 k-points, bands at 26 k-points): 23 s on 4 vCPUs (AMD EPYC).", "Together these used 24 vCPU-minutes."]}}